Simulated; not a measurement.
{"formula": "Na2O2", "space_group": "P-62m", "property": "relaxed structure and ground state", "method": {"name": "MS2", "program": "VASP 6.6.1", "in_general": "The crystal is relaxed with density functional theory in VASP, a plane-wave PAW code, using MS2, a meta-GGA functional, with spin. DFT starts from a learned potential's guess (PET-MAD or PET-OMat) where that lies near the starting structure, and from the starting structure too where the guess goes far. A few collinear magnetic orders are tried wherever a moment survives, and the relaxation keeps the starting symmetry unless such an order lowers it. All this is at 0 K, for perfectly ordered crystals, without zero-point energy, spin–orbit coupling, a Hubbard U or long-range dispersion forces. VASP gives the energies, forces and stresses, and our own optimiser moves the atoms and the cell, with the stress corrected for the finite cutoff. In our tests, runs on one structure settled in states up to 0.17 eV per atom apart, and volumes were up to 8% too small."}, "notes": ["Its formula, as written here, counts as 2 formula units."], "structure": {"cell": {"a": 6.164, "c": 4.437}, "sites": [["Na", "3f", 0.3021, 0, 0], ["Na", "3g", 0.6372, 0, 0.5], ["O", "2e", 0, 0, 0.3259], ["O", "4h", "1/3", "2/3", 0.1762]], "relaxed_in": "MS2", "starting_structure": "a measured one from the Crystallography Open Database", "before_relaxation": {"space_group": "P-62m", "cell": {"a": 6.22, "c": 4.47}, "sites": [["Na", "3f", 0.276, 0, 0], ["Na", "3g", 0.634, 0, 0.5], ["O", "2e", 0, 0, 0.333], ["O", "4h", "1/3", "2/3", 0.167]]}}, "values": {"volume_Å3_per_atom": 12.17, "density_g_per_cm3": 2.66, "formation_energy_eV_per_atom": -1.161, "band_gap_eV": 2.48, "least_direct_gap_eV": 2.91, "magnetic_order": "none"}, "measured": ["Measured at an unlisted temperature: a = 6.220 Å and c = 4.470 Å (Tallman et al., Journal of the American Chemical Society 79, 2979, 1957; COD 4124685). The relaxed volume is 2.5% smaller. In the measured cell, the relaxed fractional coordinates put every atom within 0.17 Å of its measured place. One O atom's nearest O in the measured crystal lies at 1.49 Å, and in the relaxed one those two lie 1.56 Å apart. Either the calculation or the measurement may be at fault, since published coordinates are often much less sure than the cell."], "notes_on_the_results": {"notes": ["Relaxed Na₂O₂ (its formula unit is taken as NaO): space group P-62m, 12 atoms in the primitive cell, 12.17 Å³ per atom, 2.66 g/cm³", "Neighbours: Na1 has 6 O (4 at 2.29 and 2 at 2.36 Å). Na2 has 6 O (2 at 2.37 and 4 at 2.44 Å). O1 has 1 O at 1.55 Å and 6 Na (3 at 2.36 and 3 at 2.37 Å). O2 has 1 O at 1.56 Å and 6 Na (3 at 2.29 and 3 at 2.44 Å). The shortest Na–Na distance is 3.03 Å.", "DFT ends in this structure both from the starting structure and from a learned potential's guess.", "Formation energy: −1.161 eV per atom, from bcc Na (space group Im-3m) and O₂ molecules.", "Magnetism: no moments survive from a start with parallel spins.", "Band gap (MS2): 2.48 eV, indirect, from Γ to A. The least direct gap is 2.91 eV, at A."]}, "run_times": {"this_calculation": ["VASP, MS2 single point, 3 runs (12 atoms): from 88 s (175 k-points) to 2.2 min (36 k-points, spin-polarised, light settings) on 4 vCPUs, summing to 5.5 min.", "The learned potential PET-OMat, finite-difference Hessian to precondition DFT's relaxation, 2 runs (12 atoms): 10 to 14 s each on 4 vCPUs (Intel Xeon).", "VASP, MS2 relaxation, 2 runs (12 atoms, 36 k-points): 2.9 min (4 steps) and 3.9 min (5 steps) on 4 vCPUs (Intel Xeon).", "VASP, MS2 single point with band energies (12 atoms, 80 k-points, bands at 75 k-points): 4.5 min on 4 vCPUs (Intel Xeon).", "Together these used 69 vCPU-minutes."]}}